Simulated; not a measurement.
{"fragment": "CN", "formula": "CN", "covered_by": "O*, 10 in the cell, or 9.8 a nm²", "face": "Ru(0001)", "about": "Part of a network of reactions for the thermal atomic layer deposition of Ru on itself. The slab was cut from the crystal at rev-vdW-DF2's lattice (a = 2.711, c = 4.276 Å), and is 6.4 Å thick, with its lowest 50% of atoms held. In rev-vdW-DF2's tests of this slab with Cl, CO and an adatom, a finer k-mesh than the energies' moved an energy of adsorption by up to 0.01 eV (0.5%), a wider cell (where the site was the same) by 0.01 eV (0.6%), and more held layers by 0.07 eV (3.3%), where the percentages are of those energies' mean size.", "method": "Plane-wave PAW DFT in our DFT code. rev-vdW-DF2 made the structures and vibrations, from starts that learned potentials proposed, and r²SCAN+rVV10, optB88-vdW and RPBE are single points on those structures. optB88-vdW is close kin to rev-vdW-DF2, so their agreement shows little. RPBE has no dispersion, so it binds large fragments too weakly, to the slab and to each other. A star marks what is adsorbed. Energies are electronic, with no zero-point energy unless they say so. PET-MAD ran with D3 dispersion. The slab is Ru64, with its lowest 32 atoms held, in a cell of 1.02 nm² by 22.5 Å, with a dipole correction. Its k-mesh is 2×2 shifted for structures and 3×3 shifted for energies, which are extrapolated from a Gaussian smearing of 0.2 eV. Each energy had a search for lower electronic states. rev-vdW-DF2's also tested for a magnet, and the other methods have spin only where it found one. In a bond or a structure the slab's atoms are marked (s) and the layer's (l), and z is from the slab's highest atom under the layer alone. Atoms count as bonded within 1.22 times the sum of their covalent radii plus 0.1 Å, and hollows of different stacking aren't told apart. Wavenumbers are with the slab held still, so by the reduced mass the stretch of a bond to one of its atoms is too low, by up to about half where that atom is much the lighter. The layer is held still too, so the stretch of a heavy atom's bond to one of its light atoms can be several times too low. The layer's copies are spectators, and whatever the equation names is added to them. Every structure has that same count, which stay whole on the slab but are arranged anew, and its energy is taken against the layer alone, as its own search arranged it, which needn't be the lowest way. What is added can squeeze the spectators into the rest of a small cell, which can cost more than on a wide face at this coverage. Only a metal atom that is added, bare or in a complex, may bond to spectators, and not if one of its ligands is their like. Any other bond to one counts as another species, and so as another step. Whether such a layer would form, or last at a process's temperature, isn't tested here.", "the_layer_alone_in_rev-vdW-DF2": {"copies_by_their_bonds": {"O to 3 Ru": 10}}, "known_errors": ["Against 9 binding energies of H, O and small molecules on Ru, Rh and Ir, derived from measurements, the mean absolute error was 0.33 eV (29% of the mean size) in rev-vdW-DF2, 0.49 (43%) in r²SCAN+rVV10, 0.33 (29%) in optB88-vdW and 0.29 (25%) in RPBE. In rev-vdW-DF2, all of them were too strong. RPBE's error is mostly that of NH₃ and two alkanes, which it binds too weakly or not at all. In rev-vdW-DF2, 7 differences between them of over 0.2 eV (0.61 on average) were 25% off, and 100% had the right sign. So rev-vdW-DF2 missed our pass mark (0.2 eV and 25%, with differences under 50% off and 85% right in sign). Trends between faces are barely tested. No measured case had a halogen, a precursor or a large ligand, or was on Mo or a compound.", "That check is of clean faces. Among spectators only two values were checked, water's binding among O on Ru and CO's barrier to burning among O on Rh (with 0.44 of a layer, against the measured 0.5), and the mean absolute error was 0.18 eV (20% of the mean size) in rev-vdW-DF2, 0.33 (37%) in r²SCAN+rVV10, 0.18 (21%) in optB88-vdW and 0.27 (30%) in RPBE. These are too few for a pass.", "A lower arrangement may exist. A fragment that is no step's reactant has seldom had such a start.", "Of 161 random states and tops on covered faces, a search twice as long from another seed found one lower by over 0.1 eV for 29 (18%), by 1.12 eV at most, and only a higher one for 25. It found one for 1 of the 2 that had none.", "In 14 random cases with no spin in the narrower cells, VASP's r²SCAN+rVV10 gave the saddles' heights over their two ends within 0.008 eV of this program's on average (1.0% of their mean size), and 0.04 eV at worst."], "search": "The learned potential PET-MAD relaxed 56 starts, and then 32 changes to the lowest. Another learned potential relaxed the lowest again. DFT relaxed 5 of the proposed structures.", "reaction": "CH4(g) + NH3(g) → CN* + 3.5 H2(g)", "its_energy_eV": {"covered": {"rev-vdW-DF2": 2.8, "r²SCAN+rVV10": 2.89, "optB88-vdW": 2.77, "RPBE": 3.52, "range": "0.75 eV, 25% of their mean size (0.12 eV without RPBE)", "signs": "agree"}, "clean": {"rev-vdW-DF2": 1.68, "r²SCAN+rVV10": 1.82, "optB88-vdW": 1.68, "RPBE": 2.3}}, "rise_from_the_clean_face_eV": {"rev-vdW-DF2": 1.11, "r²SCAN+rVV10": 1.08, "optB88-vdW": 1.09, "RPBE": 1.22, "range": "0.14 eV, 12% of their mean size (0.03 eV without RPBE)", "signs": "agree"}, "in_rev-vdW-DF2": {"bonded": "C to 3 Ru; N to 2 Ru", "bonded_on_the_clean_face": "C to 3 Ru; N to 2 Ru", "bonds_to_the_slab_Å": {"C1–Ru(s)": [1.98, 2.33, 2.34], "N2–Ru(s)": [2.43, 2.44]}, "own_bonds_Å": {"C1–N2": 1.22}, "bader_charge_e": -0.61, "bader_charges_e": {"C1": 0.51, "N2": -1.11}, "work_function_eV": {"the_layer_alone": 6.38, "with_it": 6.52}, "wavenumbers_cm-1": "99 179 301 314 445 1771", "to_the_nearest_spectators_Å": ["N2–O(l) 3.37", "N2–O(l) 3.38", "C1–O(l) 3.76"], "structure_Å": "C1 0.00 0.00 1.41; N2 -0.97 -0.55 1.90; Ru(s) 1.07 0.61 -0.15; Ru(s) -0.32 -1.72 -0.15; Ru(s) -1.65 0.57 -0.14; O(l) -4.24 -0.90 1.20; O(l) -2.90 -3.24 1.19; O(l) 3.65 -0.90 1.21"}, "run_times": ["a search for a fragment's layers with the learned potential PET-MAD (82 atoms): 707 s on 16 vCPUs (AMD EPYC).", "anneals by molecular dynamics, and relaxations with a learned potential, and not DFT (74 atoms): 107 s on one shared H100.", "relaxations with a learned potential, and not DFT, 2 runs (74 to 76 atoms): 1 to 2 s each on one shared H100.", "rev-vdW-DF2 relaxation of a slab in our DFT code, 9 runs (74 to 76 atoms): 36 to 282 s each on 16 vCPUs (AMD EPYC, Intel Xeon).", "rev-vdW-DF2 single point on a slab in our DFT code, with a search for lower electronic states, 4 runs (74 to 76 atoms): 18 to 366 s each on 16 vCPUs (AMD EPYC, Intel Xeon).", "a search for a fragment's poses with the learned potential PET-MAD (66 atoms): 95 s on 16 vCPUs (AMD EPYC).", "a search for a fragment's poses among spectators with the learned potential PET-MAD (76 atoms): 245 s on 16 vCPUs (Intel Xeon).", "r²SCAN+rVV10 single point on a slab in our DFT code, with a search for lower electronic states, 2 runs (74 to 76 atoms): 125 to 560 s each on 16 vCPUs (AMD EPYC, Intel Xeon).", "optB88-vdW single point on a slab in our DFT code, with a search for lower electronic states, 2 runs (74 to 76 atoms): 40 to 111 s each on 16 vCPUs (AMD EPYC, Intel Xeon).", "RPBE single point on a slab in our DFT code, with a search for lower electronic states, 2 runs (74 to 76 atoms): 33 to 122 s each on 16 vCPUs (AMD EPYC, Intel Xeon).", "rev-vdW-DF2 force constants of an adsorbate by finite differences in our DFT code (76 atoms): 252 s on 16 vCPUs (AMD EPYC)."]}